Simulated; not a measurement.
{"material": "AuIn₂ on Ga₂AsP(110)", "family": "metallic compounds on III–V and II–VI semiconductors", "design": {"semiconductor": "Ga2AsP", "face": "(110)", "contact": "AuIn2"}, "name": "AuIn₂ on Ga₂AsP(110)", "semiconductor": "Ga2AsP", "semiconductor_face": "(110)", "contact": "AuIn2", "contact_structure": "relaxed from COD 9009001", "contact_space_group": "Fm-3m", "spin": "none, so any magnetic order is left out", "terminating_element": null, "segregated_element": null, "method": "Periodic cells of alternating semiconductor and contact, each with two interfaces and its own orientation of the contact, which takes the strain. The learned potential PET-MAD chose each cell's endings and arrangement. Our DFT code then relaxed all but the semiconductor's middle in r²SCAN (PAW, 480 eV). A barrier joins r²SCAN's Fermi level to the bulk's HSE06 band edges through the electrostatic potential in that middle, with spin–orbit coupling in the valence edge. It and the interface energy are means of the cell's two interfaces. The interface energy is against the bulk semiconductor and the strained contact, whose strain energy is the learned potential's, at the chemical potentials given, which are in the middle of any range that is left free, and against the pure element for any added atoms. That with no reservoir has each cell at the potentials that favour it least, of those that the two crystals allow with the difference between the two mixed elements held as given. A relaxation has settled once its forces are under 0.12 eV/Å and the next step promises under 0.03 eV, or once they are under 0.35 eV/Å and two steps have gained under 0.03 eV.", "check_against_measurements": {"summary": "This method failed its comparison with measurements on such contacts. Against 47 published barriers of cleanly laid contacts on III–V crystals, nearly all pure metals and two on an antimony-covered face, it was 0.30 eV off (root mean square), and 0.19 eV too low on average. The difference between two contacts on one crystal was 0.22 eV off, which is worse than the 0.17 eV of predicting none, though the difference between two semiconductors under one metal did beat that. These compounds, the ordered alloys and interface energies are unchecked. So these values are this method's, and aren't known to be a real contact's.", "properties": {}}, "notes": ["arsenic's chemical potential is against its layers as r²SCAN relaxed them, which lie much further apart than in grey arsenic", "every interface is clean and at 0 K; the search lets the outer 3 to 4 Å of each crystal mix, which for a reactive metal can take up most or all of the contact, as that may be only 11 Å thick", "the search is short and can miss the lowest arrangement, and the barriers have no image lowering or band bending", "the k-mesh is shifted to leave out the zone's centre, so states at a band's very edge aren't sampled; a negative barrier means that the Fermi level lies in the band, and its size is rough", "VASP supplied the band edges' small steps from the k-mesh to the true extrema, and the spin–orbit shift", "the two mixed elements' chemical potentials differ as the energies of formation of GaAs and GaP do, or as nearly as the contact allows", "Ga₂AsP is an ordered crystal, which stands for the alloy with equal parts"], "caution": "Some of these results are doubtful; see the notes after them.", "electron_barrier_eV": 1.25, "hole_barrier_eV": 0.56, "hse06_band_gap_eV": 1.81, "interface_energy_J_per_m2": 0.8, "interface_energy_with_no_reservoir_J_per_m2": 0.96, "values_are": "means over the cells", "cells_without_a_result": 0, "barrier_standard_error_eV": 0.08, "barrier_standard_error_is": "from the 0.14 eV by which such a contact's cells usually scatter", "chemical_potentials_against_the_elements_eV": {"Ga": -0.44, "As": -0.44, "P": -0.59, "Au": -0.47, "In": -0.23}, "cells": [{"contact_face": "(110)", "contact_strains_percent": [3.6, 3.6], "area_angstrom2": 65.6, "formula": "As22Au11Ga39In25P18", "electron_barrier_eV": 1.29, "hole_barrier_eV": 0.52, "interface_energy_J_per_m2": 0.81, "rough_electron_barriers_at_the_semiconductors_upper_and_lower_faces_from_the_field_in_its_middle_eV": [1.38, 1.2], "k_mesh": [4, 4, 1], "largest_force_eV_per_angstrom": 0.079, "relaxation_settled": true, "thickest_mixed_layer_angstrom": 0.5, "contact_atoms": 36, "contact_atoms_over_3.6_angstrom_from_the_semiconductors": 23, "structure_from_the_learned_potential": {"lattice_angstrom": [[3.93, 5.561, 0.0], [-7.861, 5.561, 0.0], [-0.17, -0.999, 39.732]], "species": ["In", "In", "In", "Au", "In", "Au", "In", "Au", "In", "Au", "In", "As", "In", "In", "Ga", "As", "As", "Ga", "Ga", "As", "P", "P", "P", "Ga", "Ga", "Ga", "Ga", "Ga", "Ga", "As", "As", "As", "Ga", "P", "Ga", "P", "Ga", "P", "As", "Ga", "As", "Ga", "As", "Ga", "Ga", "P", "Ga", "P", "Ga", "P", "As", "Ga", "As", "Ga", "As", "Ga", "Ga", "P", "Ga", "P", "Ga", "P", "As", "Ga", "As", "Ga", "As", "Ga", "Ga", "P", "Ga", "P", "Ga", "P", "As", "As", "As", "Ga", "Ga", "Ga", "Ga", "Ga", "P", "Ga", "P", "P", "Ga", "Ga", "Ga", "As", "As", "As", "In", "In", "Au", "In", "In", "In", "Au", "In", "Au", "In", "In", "In", "In", "In", "In", "Au", "Au", "In", "In", "In", "In", "Au", "Au"], "cartesian_positions_angstrom": [[-2.616, 8.146, -17.054], [-4.58, 5.88, -17.025], [-0.417, 2.856, -16.911], [-1.444, 5.511, -17.008], [1.363, 5.738, -16.754], [-5.43, 8.623, -16.667], [-2.817, 3.878, -15.196], [-5.532, 4.193, -15.113], [-4.268, 10.233, -14.579], [-1.57, 1.607, -14.407], [1.171, 1.944, -14.396], [-2.099, 7.415, -13.897], [0.032, 5.876, -13.927], [-4.401, 6.11, -13.379], [-1.897, 2.629, -12.034], [0.04, 4.147, -11.882], [-3.939, 9.795, -11.872], [-5.805, 8.275, -11.717], [-1.973, 8.389, -11.635], [-3.855, 4.153, -11.699], [1.958, 7.002, -9.918], [-1.947, 6.937, -9.781], [-5.893, 6.919, -9.791], [0.031, 5.606, -9.881], [-3.973, 11.199, -9.87], [-3.898, 5.592, -9.744], [-1.955, 2.737, -7.898], [-5.892, 8.294, -7.849], [-1.963, 8.297, -7.837], [-3.933, 9.736, -7.9], [0.012, 4.176, -7.898], [-3.924, 4.158, -7.808], [-3.927, 5.617, -5.872], [-1.963, 6.949, -5.883], [-0.002, 0.035, -5.911], [-5.898, 6.947, -5.89], [0.005, 5.601, -5.909], [1.971, 6.95, -5.918], [-3.93, 4.171, -3.931], [-1.965, 8.293, -3.931], [-3.93, 9.732, -3.931], [-5.896, 8.293, -3.931], [0.0, 4.171, -3.931], [-1.965, 2.732, -3.931], [-3.93, 5.61, -1.965], [-1.965, 6.951, -1.965], [0.0, 0.049, -1.965], [-5.896, 6.951, -1.965], [0.0, 5.61, -1.965], [1.965, 6.951, -1.965], [-3.93, 4.171, 0.0], [-1.965, 8.293, 0.0], [-3.93, 9.732, 0.0], [-5.896, 8.293, 0.0], [0.0, 4.171, 0.0], [-1.965, 2.732, 0.0], [-3.93, 5.61, 1.965], [-1.965, 6.951, 1.965], [0.0, 0.049, 1.965], [-5.896, 6.951, 1.965], [0.0, 5.61, 1.965], [1.965, 6.951, 1.965], [-3.93, 4.171, 3.931], [-1.965, 8.293, 3.931], [-3.93, 9.732, 3.931], [-5.896, 8.293, 3.931], [0.0, 4.171, 3.931], [-1.965, 2.732, 3.931], [-3.943, 5.596, 5.914], [-1.968, 6.931, 5.881], [-0.003, 0.041, 5.901], [-5.902, 6.95, 5.898], [0.007, 5.594, 5.91], [1.964, 6.949, 5.876], [-3.932, 9.724, 7.864], [-3.947, 4.158, 7.89], [0.007, 4.178, 7.899], [-1.964, 2.752, 7.818], [-1.983, 8.279, 7.832], [-5.89, 8.277, 7.883], [-3.936, 11.151, 9.834], [-0.007, 5.678, 9.846], [1.983, 6.958, 9.742], [-3.944, 5.548, 9.911], [-2.02, 6.946, 9.8], [-5.888, 6.925, 9.853], [-2.02, 8.333, 11.701], [-5.892, 8.355, 11.749], [-1.842, 2.66, 11.732], [0.005, 4.261, 11.815], [-3.967, 9.866, 11.902], [-3.887, 4.025, 11.878], [-0.729, 0.929, 13.528], [-2.77, 7.396, 14.05], [-5.89, 7.32, 14.119], [-4.332, 4.956, 14.341], [0.413, 4.118, 14.485], [-2.428, 3.24, 15.936], [2.07, 5.954, 16.072], [-4.674, 8.839, 16.132], [-1.711, 8.877, 16.213], [-0.795, 6.201, 16.218], [-6.855, 5.912, 16.272], [-4.599, 4.738, 18.369], [-0.818, 1.904, 18.349], [1.147, 4.579, 18.402], [-2.826, 7.385, 18.416], [-5.726, 7.446, 18.402], [-1.741, 4.653, 18.416], [-4.723, 8.887, 20.672], [-0.682, 6.111, 20.595], [-2.843, 3.169, 20.562], [-6.72, 6.031, 20.605], [2.186, 6.042, 20.635], [-1.812, 8.856, 20.587]]}, "structure_relaxed_in_r2scan": {"lattice_angstrom": [[3.93, 5.561, 0.0], [-7.861, 5.561, 0.0], [-0.241, -1.008, 39.622]], "species": ["In", "In", "In", "Au", "In", "Au", "In", "Au", "In", "Au", "In", "As", "In", "In", "Ga", "As", "As", "Ga", "Ga", "As", "P", "P", "P", "Ga", "Ga", "Ga", "Ga", "Ga", "Ga", "As", "As", "As", "Ga", "P", "Ga", "P", "Ga", "P", "As", "Ga", "As", "Ga", "As", "Ga", "Ga", "P", "Ga", "P", "Ga", "P", "As", "Ga", "As", "Ga", "As", "Ga", "Ga", "P", "Ga", "P", "Ga", "P", "As", "Ga", "As", "Ga", "As", "Ga", "Ga", "P", "Ga", "P", "Ga", "P", "As", "As", "As", "Ga", "Ga", "Ga", "Ga", "Ga", "P", "Ga", "P", "P", "Ga", "Ga", "Ga", "As", "As", "As", "In", "In", "Au", "In", "In", "In", "Au", "In", "Au", "In", "In", "In", "In", "In", "In", "Au", "Au", "In", "In", "In", "In", "Au", "Au"], "cartesian_positions_angstrom": [[-2.592, 8.13, -17.03], [-4.513, 5.898, -16.949], [-0.366, 2.882, -16.853], [-1.427, 5.512, -16.928], [1.394, 5.7, -16.772], [-5.41, 8.596, -16.664], [-2.829, 3.788, -15.263], [-5.538, 4.21, -15.079], [-4.286, 10.228, -14.574], [-1.583, 1.571, -14.366], [1.168, 1.857, -14.42], [-2.089, 7.431, -13.876], [0.002, 5.823, -14.051], [-4.369, 6.098, -13.393], [-1.916, 2.658, -12.045], [0.024, 4.174, -11.922], [-3.97, 9.774, -11.866], [-5.846, 8.257, -11.73], [-1.978, 8.415, -11.628], [-3.871, 4.182, -11.654], [1.952, 7.01, -9.918], [-1.951, 6.956, -9.778], [-5.919, 6.92, -9.788], [0.027, 5.622, -9.902], [-3.994, 11.191, -9.874], [-3.913, 5.62, -9.726], [-1.96, 2.74, -7.903], [-5.906, 8.295, -7.849], [-1.963, 8.301, -7.832], [-3.94, 9.734, -7.899], [0.005, 4.189, -7.911], [-3.926, 4.171, -7.8], [-3.931, 5.623, -5.866], [-1.964, 6.954, -5.882], [-0.008, 0.037, -5.911], [-5.904, 6.952, -5.889], [0.004, 5.605, -5.914], [1.969, 6.96, -5.921], [-3.93, 4.171, -3.931], [-1.965, 8.293, -3.931], [-3.93, 9.732, -3.931], [-5.896, 8.293, -3.931], [0.0, 4.171, -3.931], [-1.965, 2.732, -3.931], [-3.93, 5.61, -1.965], [-1.965, 6.951, -1.965], [0.0, 0.049, -1.965], [-5.896, 6.951, -1.965], [0.0, 5.61, -1.965], [1.965, 6.951, -1.965], [-3.93, 4.171, 0.0], [-1.965, 8.293, 0.0], [-3.93, 9.732, 0.0], [-5.896, 8.293, 0.0], [0.0, 4.171, 0.0], [-1.965, 2.732, 0.0], [-3.93, 5.61, 1.965], [-1.965, 6.951, 1.965], [0.0, 0.049, 1.965], [-5.896, 6.951, 1.965], [0.0, 5.61, 1.965], [1.965, 6.951, 1.965], [-3.93, 4.171, 3.931], [-1.965, 8.293, 3.931], [-3.93, 9.732, 3.931], [-5.896, 8.293, 3.931], [0.0, 4.171, 3.931], [-1.965, 2.732, 3.931], [-3.94, 5.602, 5.913], [-1.965, 6.937, 5.883], [-0.004, 0.047, 5.9], [-5.9, 6.954, 5.896], [0.007, 5.599, 5.909], [1.966, 6.955, 5.877], [-3.929, 9.725, 7.862], [-3.944, 4.164, 7.889], [0.01, 4.183, 7.896], [-1.963, 2.758, 7.817], [-1.979, 8.281, 7.834], [-5.89, 8.279, 7.874], [-3.938, 11.159, 9.828], [0.005, 5.698, 9.831], [1.989, 6.975, 9.739], [-3.931, 5.545, 9.915], [-2.013, 6.942, 9.793], [-5.879, 6.915, 9.832], [-2.012, 8.309, 11.714], [-5.901, 8.375, 11.704], [-1.829, 2.646, 11.759], [0.005, 4.277, 11.809], [-3.954, 9.862, 11.901], [-3.884, 4.024, 11.887], [-0.696, 0.878, 13.524], [-2.794, 7.398, 14.089], [-5.868, 7.305, 14.05], [-4.406, 4.883, 14.361], [0.504, 4.183, 14.449], [-2.345, 3.282, 15.941], [2.102, 5.978, 16.057], [-4.711, 8.836, 16.151], [-1.809, 8.88, 16.251], [-0.757, 6.238, 16.291], [-6.841, 5.94, 16.278], [-4.584, 4.697, 18.383], [-0.806, 1.96, 18.343], [1.139, 4.601, 18.401], [-2.847, 7.356, 18.446], [-5.735, 7.431, 18.403], [-1.75, 4.661, 18.427], [-4.719, 8.948, 20.605], [-0.668, 6.109, 20.588], [-2.846, 3.148, 20.517], [-6.754, 6.001, 20.554], [2.183, 6.085, 20.596], [-1.8, 8.836, 20.605]]}}, {"contact_face": "(111)", "contact_strains_percent": [-2.3, -4.2], "area_angstrom2": 87.4, "formula": "As29Au15Ga52In36P28", "electron_barrier_eV": 1.25, "hole_barrier_eV": 0.55, "interface_energy_J_per_m2": 0.8, "k_mesh": [4, 2, 1], "largest_force_eV_per_angstrom": 0.037, "relaxation_settled": true, "thickest_mixed_layer_angstrom": 0.3, "contact_atoms": 51, "contact_atoms_over_3.6_angstrom_from_the_semiconductors": 32, "structure_from_the_learned_potential": {"lattice_angstrom": [[-7.861, 0.0, 0.0], [-3.93, -11.122, 0.0], [0.297, -5.7, 41.206]], "species": ["Au", "Au", "Au", "Au", "Au", "In", "In", "In", "In", "In", "In", "In", "In", "In", "P", "P", "P", "P", "In", "As", "As", "Ga", "Ga", "As", "Ga", "Ga", "As", "P", "P", "P", "Ga", "P", "Ga", "Ga", "Ga", "Ga", "Ga", "Ga", "Ga", "As", "As", "As", "As", "Ga", "P", "Ga", "P", "Ga", "P", "Ga", "P", "As", "Ga", "As", "Ga", "As", "Ga", "As", "Ga", "Ga", "P", "Ga", "P", "Ga", "P", "Ga", "P", "As", "Ga", "As", "Ga", "As", "Ga", "As", "Ga", "Ga", "P", "Ga", "P", "Ga", "P", "Ga", "P", "As", "Ga", "As", "Ga", "As", "Ga", "As", "Ga", "Ga", "P", "Ga", "P", "Ga", "P", "Ga", "P", "As", "As", "As", "As", "Ga", "Ga", "Ga", "Ga", "Ga", "Ga", "P", "Ga", "P", "Ga", "P", "P", "As", "Ga", "Ga", "Ga", "As", "As", "As", "Ga", "In", "As", "In", "In", "In", "In", "Au", "In", "Au", "Au", "Au", "Au", "In", "In", "In", "In", "In", "In", "In", "In", "In", "In", "Au", "Au", "Au", "Au", "Au", "In", "In", "In", "In", "In", "In", "In", "In", "In", "In"], "cartesian_positions_angstrom": [[-7.817, -8.243, -17.723], [-7.698, -3.643, -17.646], [-11.643, -10.304, -17.694], [-3.698, -5.823, -16.961], [-4.08, -1.365, -16.685], [-6.295, -10.361, -16.714], [-6.46, -5.846, -16.643], [-2.249, -3.389, -16.295], [-10.428, -8.267, -16.328], [-6.555, -2.128, -15.669], [-7.54, -8.02, -14.968], [-3.949, -5.526, -14.173], [-7.732, 0.063, -14.279], [-4.002, -0.231, -14.105], [-9.675, -9.374, -13.938], [-1.956, -3.991, -13.806], [-5.84, -3.834, -13.794], [-5.931, -9.669, -13.794], [-7.772, -5.401, -13.747], [-3.955, -6.958, -11.915], [-7.838, -1.284, -11.867], [-1.922, -2.746, -11.781], [-9.825, -8.344, -11.787], [-3.946, -1.408, -11.766], [-5.926, -2.785, -11.699], [-5.863, -8.453, -11.729], [-7.814, -6.99, -11.666], [-1.955, -4.166, -9.854], [-9.834, -9.722, -9.844], [-5.897, -4.177, -9.795], [-3.928, -5.513, -9.913], [-5.875, -9.753, -9.771], [-7.85, 0.03, -9.837], [-3.929, 0.078, -9.844], [-7.853, -5.502, -9.756], [-1.968, -2.827, -7.878], [-9.831, -8.386, -7.868], [-5.882, -2.829, -7.842], [-5.882, -8.375, -7.84], [-3.922, -6.934, -7.906], [-3.928, -1.38, -7.879], [-7.852, -1.403, -7.867], [-7.861, -6.959, -7.822], [-7.864, -5.506, -5.881], [-9.828, -9.735, -5.902], [-3.924, -5.522, -5.91], [-5.89, -9.734, -5.889], [-7.858, -11.078, -5.903], [-5.89, -4.176, -5.887], [-3.929, -11.084, -5.902], [-1.968, -4.164, -5.903], [-7.861, -6.951, -3.931], [-9.826, -8.391, -3.931], [-3.93, -6.951, -3.931], [-5.896, -8.391, -3.931], [-3.93, -1.39, -3.931], [-5.896, -2.83, -3.931], [-7.861, -1.39, -3.931], [-1.965, -2.83, -3.931], [-7.861, -5.512, -1.965], [-9.826, -9.732, -1.965], [-3.93, -5.512, -1.965], [-5.896, -9.732, -1.965], [-7.861, -11.073, -1.965], [-5.896, -4.171, -1.965], [-3.93, -11.073, -1.965], [-1.965, -4.171, -1.965], [-7.861, -6.951, 0.0], [-9.826, -8.391, 0.0], [-3.93, -6.951, 0.0], [-5.896, -8.391, 0.0], [-3.93, -1.39, 0.0], [-5.896, -2.83, 0.0], [-7.861, -1.39, 0.0], [-1.965, -2.83, 0.0], [-7.861, -5.512, 1.965], [-9.826, -9.732, 1.965], [-3.93, -5.512, 1.965], [-5.896, -9.732, 1.965], [-7.861, -11.073, 1.965], [-5.896, -4.171, 1.965], [-3.93, -11.073, 1.965], [-1.965, -4.171, 1.965], [-7.861, -6.951, 3.931], [-9.826, -8.391, 3.931], [-3.93, -6.951, 3.931], [-5.896, -8.391, 3.931], [-3.93, -1.39, 3.931], [-5.896, -2.83, 3.931], [-7.861, -1.39, 3.931], [-1.965, -2.83, 3.931], [-7.868, -5.528, 5.907], [-9.833, -9.736, 5.907], [-3.934, -5.516, 5.902], [-5.899, -9.748, 5.883], [-7.872, -11.079, 5.895], [-5.903, -4.174, 5.892], [-3.929, -11.087, 5.91], [-1.968, -4.175, 5.873], [-7.875, -6.99, 7.866], [-3.941, -6.972, 7.866], [-3.934, -1.364, 7.876], [-7.86, -1.377, 7.904], [-1.969, -2.806, 7.804], [-5.899, -8.402, 7.832], [-5.894, -2.826, 7.849], [-9.847, -8.414, 7.895], [-7.884, -5.538, 9.815], [-3.936, 0.14, 9.815], [-1.973, -4.209, 9.699], [-3.925, -5.559, 9.845], [-5.913, -4.229, 9.77], [-7.893, 0.029, 9.921], [-5.882, -9.679, 9.832], [-9.858, -9.723, 9.911], [-3.973, -1.452, 11.623], [-5.994, -2.809, 11.633], [-2.033, -2.915, 11.65], [-5.9, -8.289, 11.758], [-7.879, -6.856, 11.868], [-7.975, -1.428, 11.903], [-3.847, -6.923, 11.937], [-9.752, -8.434, 11.936], [-3.054, -4.591, 13.444], [-5.668, -3.875, 13.828], [-4.135, -0.832, 14.136], [-6.532, -9.306, 14.138], [-7.56, -5.705, 14.294], [-7.581, -0.331, 14.379], [-9.493, -9.5, 14.305], [-3.466, -7.465, 14.826], [-2.068, -0.374, 15.914], [-5.97, -2.265, 15.782], [-1.968, -5.274, 15.858], [-6.003, -7.281, 16.001], [-8.707, -2.804, 16.52], [-8.658, -7.794, 16.642], [-4.703, -4.844, 16.684], [-4.578, -9.44, 17.08], [-4.771, -0.037, 16.961], [-6.105, -2.67, 18.538], [-2.177, -0.48, 18.762], [-10.13, -9.381, 18.846], [-6.058, -7.189, 18.771], [-2.119, -4.952, 18.598], [-4.733, -4.927, 19.678], [-8.669, -2.695, 19.668], [-4.843, -0.531, 19.837], [-4.803, -9.361, 20.098], [-8.699, -7.166, 19.641], [-7.402, -0.491, 20.972], [-7.449, -9.411, 20.796], [-3.387, -7.081, 20.899], [-7.356, -4.918, 20.656], [-3.446, -2.748, 20.712], [-4.857, -5.173, 22.693], [-8.737, -2.545, 22.638], [-4.932, -0.489, 22.764], [-4.64, -9.207, 22.952], [-8.76, -7.144, 22.617]]}, "structure_relaxed_in_r2scan": {"lattice_angstrom": [[-7.861, 0.0, 0.0], [-3.93, -11.122, 0.0], [0.305, -5.711, 41.188]], "species": ["Au", "Au", "Au", "Au", "Au", "In", "In", "In", "In", "In", "In", "In", "In", "In", "P", "P", "P", "P", "In", "As", "As", "Ga", "Ga", "As", "Ga", "Ga", "As", "P", "P", "P", "Ga", "P", "Ga", "Ga", "Ga", "Ga", "Ga", "Ga", "Ga", "As", "As", "As", "As", "Ga", "P", "Ga", "P", "Ga", "P", "Ga", "P", "As", "Ga", "As", "Ga", "As", "Ga", "As", "Ga", "Ga", "P", "Ga", "P", "Ga", "P", "Ga", "P", "As", "Ga", "As", "Ga", "As", "Ga", "As", "Ga", "Ga", "P", "Ga", "P", "Ga", "P", "Ga", "P", "As", "Ga", "As", "Ga", "As", "Ga", "As", "Ga", "Ga", "P", "Ga", "P", "Ga", "P", "Ga", "P", "As", "As", "As", "As", "Ga", "Ga", "Ga", "Ga", "Ga", "Ga", "P", "Ga", "P", "Ga", "P", "P", "As", "Ga", "Ga", "Ga", "As", "As", "As", "Ga", "In", "As", "In", "In", "In", "In", "Au", "In", "Au", "Au", "Au", "Au", "In", "In", "In", "In", "In", "In", "In", "In", "In", "In", "Au", "Au", "Au", "Au", "Au", "In", "In", "In", "In", "In", "In", "In", "In", "In", "In"], "cartesian_positions_angstrom": [[-7.795, -8.203, -17.742], [-7.692, -3.623, -17.657], [-11.627, -10.304, -17.75], [-3.729, -5.836, -16.994], [-4.009, -1.354, -16.691], [-6.262, -10.31, -16.707], [-6.467, -5.826, -16.652], [-2.235, -3.433, -16.308], [-10.429, -8.268, -16.34], [-6.514, -2.137, -15.675], [-7.552, -8.021, -14.966], [-3.959, -5.56, -14.19], [-7.733, 0.018, -14.239], [-4.015, -0.247, -14.125], [-9.686, -9.381, -13.954], [-1.981, -4.002, -13.807], [-5.845, -3.864, -13.782], [-5.936, -9.686, -13.797], [-7.79, -5.419, -13.762], [-3.957, -6.956, -11.901], [-7.847, -1.306, -11.841], [-1.939, -2.76, -11.779], [-9.83, -8.352, -11.797], [-3.954, -1.408, -11.769], [-5.928, -2.802, -11.699], [-5.867, -8.445, -11.732], [-7.826, -6.987, -11.658], [-1.958, -4.166, -9.847], [-9.834, -9.722, -9.845], [-5.897, -4.177, -9.787], [-3.93, -5.507, -9.904], [-5.877, -9.749, -9.777], [-7.85, 0.035, -9.829], [-3.931, 0.08, -9.848], [-7.855, -5.498, -9.752], [-1.97, -2.827, -7.873], [-9.832, -8.389, -7.868], [-5.883, -2.828, -7.838], [-5.885, -8.376, -7.842], [-3.924, -6.937, -7.904], [-3.929, -1.379, -7.88], [-7.854, -1.402, -7.863], [-7.864, -6.959, -7.82], [-7.863, -5.503, -5.88], [-9.828, -9.734, -5.901], [-3.924, -5.519, -5.91], [-5.89, -9.733, -5.889], [-7.858, -11.074, -5.903], [-5.889, -4.176, -5.885], [-3.929, -11.08, -5.901], [-1.968, -4.166, -5.899], [-7.861, -6.951, -3.931], [-9.826, -8.391, -3.931], [-3.93, -6.951, -3.931], [-5.896, -8.391, -3.931], [-3.93, -1.39, -3.931], [-5.896, -2.83, -3.931], [-7.861, -1.39, -3.931], [-1.965, -2.83, -3.931], [-7.861, -5.512, -1.965], [-9.826, -9.732, -1.965], [-3.93, -5.512, -1.965], [-5.896, -9.732, -1.965], [-7.861, -11.073, -1.965], [-5.896, -4.171, -1.965], [-3.93, -11.073, -1.965], [-1.965, -4.171, -1.965], [-7.861, -6.951, 0.0], [-9.826, -8.391, 0.0], [-3.93, -6.951, 0.0], [-5.896, -8.391, 0.0], [-3.93, -1.39, 0.0], [-5.896, -2.83, 0.0], [-7.861, -1.39, 0.0], [-1.965, -2.83, 0.0], [-7.861, -5.512, 1.965], [-9.826, -9.732, 1.965], [-3.93, -5.512, 1.965], [-5.896, -9.732, 1.965], [-7.861, -11.073, 1.965], [-5.896, -4.171, 1.965], [-3.93, -11.073, 1.965], [-1.965, -4.171, 1.965], [-7.861, -6.951, 3.931], [-9.826, -8.391, 3.931], [-3.93, -6.951, 3.931], [-5.896, -8.391, 3.931], [-3.93, -1.39, 3.931], [-5.896, -2.83, 3.931], [-7.861, -1.39, 3.931], [-1.965, -2.83, 3.931], [-7.866, -5.521, 5.908], [-9.833, -9.729, 5.909], [-3.931, -5.508, 5.898], [-5.897, -9.741, 5.886], [-7.87, -11.071, 5.895], [-5.9, -4.17, 5.89], [-3.928, -11.08, 5.91], [-1.965, -4.17, 5.876], [-7.875, -6.979, 7.872], [-3.938, -6.958, 7.861], [-3.93, -1.365, 7.874], [-7.856, -1.372, 7.904], [-1.963, -2.801, 7.81], [-5.896, -8.389, 7.835], [-5.893, -2.824, 7.849], [-9.848, -8.402, 7.895], [-7.88, -5.524, 9.824], [-3.921, 0.154, 9.806], [-1.964, -4.189, 9.709], [-3.911, -5.54, 9.84], [-5.905, -4.219, 9.77], [-7.894, 0.051, 9.914], [-5.876, -9.666, 9.826], [-9.848, -9.722, 9.903], [-3.97, -1.432, 11.623], [-6.002, -2.77, 11.61], [-2.023, -2.909, 11.679], [-5.863, -8.31, 11.784], [-7.839, -6.852, 11.881], [-7.974, -1.396, 11.894], [-3.818, -6.921, 11.917], [-9.714, -8.42, 11.916], [-3.077, -4.623, 13.405], [-5.685, -3.915, 13.725], [-4.151, -0.803, 14.13], [-6.483, -9.32, 14.158], [-7.563, -5.695, 14.323], [-7.605, -0.336, 14.397], [-9.485, -9.475, 14.326], [-3.471, -7.449, 14.848], [-2.099, -0.404, 15.959], [-5.941, -2.362, 15.732], [-1.995, -5.215, 15.853], [-6.004, -7.272, 16.014], [-8.669, -2.789, 16.592], [-8.662, -7.747, 16.668], [-4.695, -4.848, 16.717], [-4.646, -9.431, 17.124], [-4.852, -0.092, 16.947], [-6.112, -2.695, 18.521], [-2.213, -0.503, 18.79], [-10.169, -9.378, 18.788], [-6.092, -7.227, 18.8], [-2.122, -4.935, 18.589], [-4.727, -4.955, 19.68], [-8.649, -2.705, 19.708], [-4.864, -0.502, 19.777], [-4.796, -9.416, 20.148], [-8.734, -7.173, 19.633], [-7.363, -0.521, 20.97], [-7.445, -9.407, 20.776], [-3.399, -7.103, 20.888], [-7.335, -4.955, 20.641], [-3.461, -2.74, 20.67], [-4.816, -5.166, 22.671], [-8.738, -2.576, 22.596], [-4.928, -0.489, 22.717], [-4.615, -9.21, 22.971], [-8.794, -7.152, 22.61]]}}, {"contact_face": "(110)", "contact_strains_percent": [-2.3, -2.3], "area_angstrom2": 87.4, "formula": "As28Au18Ga52In36P24", "electron_barrier_eV": 1.21, "hole_barrier_eV": 0.59, "interface_energy_J_per_m2": 0.8, "k_mesh": [4, 2, 1], "largest_force_eV_per_angstrom": 0.026, "relaxation_settled": true, "thickest_mixed_layer_angstrom": 0.0, "contact_atoms": 54, "contact_atoms_over_3.6_angstrom_from_the_semiconductors": 36, "structure_from_the_learned_potential": {"lattice_angstrom": [[7.861, 0.0, 0.0], [0.0, 11.122, 0.0], [-3.956, 5.565, 40.467]], "species": ["In", "In", "In", "In", "In", "Au", "In", "Au", "Au", "Au", "In", "In", "In", "Au", "In", "Au", "In", "In", "Ga", "As", "Ga", "As", "Ga", "Ga", "As", "As", "P", "P", "P", "P", "Ga", "Ga", "Ga", "Ga", "Ga", "Ga", "Ga", "Ga", "As", "As", "As", "As", "Ga", "P", "Ga", "P", "Ga", "P", "Ga", "P", "As", "Ga", "As", "Ga", "As", "Ga", "As", "Ga", "Ga", "P", "Ga", "P", "Ga", "P", "Ga", "P", "As", "Ga", "As", "Ga", "As", "Ga", "As", "Ga", "Ga", "P", "Ga", "P", "Ga", "P", "Ga", "P", "As", "Ga", "As", "Ga", "As", "Ga", "As", "Ga", "Ga", "P", "Ga", "P", "Ga", "P", "Ga", "P", "As", "As", "As", "As", "Ga", "Ga", "Ga", "Ga", "Ga", "Ga", "Ga", "Ga", "P", "P", "P", "P", "As", "As", "Ga", "Ga", "As", "Ga", "As", "Ga", "In", "In", "Au", "In", "Au", "In", "In", "In", "Au", "Au", "Au", "In", "Au", "In", "In", "In", "In", "In", "In", "In", "In", "In", "In", "In", "Au", "Au", "Au", "In", "In", "In", "In", "In", "In", "Au", "Au", "Au"], "cartesian_positions_angstrom": [[4.544, 3.714, -16.837], [7.226, 5.83, -16.81], [1.9, 7.625, -16.779], [1.964, 1.989, -16.697], [7.29, 0.287, -16.638], [2.023, 4.841, -16.624], [4.424, 9.283, -16.455], [4.591, 0.944, -16.494], [7.126, 8.595, -16.494], [5.84, 4.716, -14.72], [0.664, 9.843, -14.398], [6.127, 1.881, -14.265], [0.616, 4.165, -14.345], [2.872, 8.211, -14.251], [5.82, 7.436, -14.237], [1.162, 1.46, -14.061], [3.282, 5.554, -14.068], [3.549, 11.258, -13.982], [1.85, 2.578, -11.81], [3.807, 4.093, -11.858], [2.089, 8.374, -11.748], [0.062, 9.743, -11.792], [5.872, 2.763, -11.732], [5.994, 8.305, -11.738], [4.068, 9.829, -11.768], [7.846, 4.206, -11.742], [2.008, 6.96, -9.846], [5.868, 6.934, -9.821], [5.9, 1.409, -9.79], [1.965, 1.369, -9.784], [3.913, 5.551, -9.883], [0.003, 11.188, -9.824], [0.017, 5.678, -9.829], [3.943, 11.203, -9.772], [1.975, 8.298, -7.867], [5.885, 8.276, -7.851], [1.968, 2.745, -7.851], [5.916, 2.753, -7.838], [7.852, 9.711, -7.881], [0.016, 4.197, -7.876], [3.94, 4.168, -7.871], [3.938, 9.728, -7.843], [7.862, 0.036, -5.905], [5.896, 6.94, -5.89], [7.867, 5.61, -5.894], [5.904, 1.388, -5.892], [3.932, 0.055, -5.888], [1.967, 6.952, -5.901], [3.929, 5.606, -5.9], [1.961, 1.387, -5.896], [7.861, 9.732, -3.931], [5.896, 8.293, -3.931], [7.861, 4.171, -3.931], [5.896, 2.732, -3.931], [3.93, 9.732, -3.931], [1.965, 8.293, -3.931], [3.93, 4.171, -3.931], [1.965, 2.732, -3.931], [7.861, 0.049, -1.965], [5.896, 6.951, -1.965], [7.861, 5.61, -1.965], [5.896, 1.39, -1.965], [3.93, 0.049, -1.965], [1.965, 6.951, -1.965], [3.93, 5.61, -1.965], [1.965, 1.39, -1.965], [7.861, 9.732, 0.0], [5.896, 8.293, 0.0], [7.861, 4.171, 0.0], [5.896, 2.732, 0.0], [3.93, 9.732, 0.0], [1.965, 8.293, 0.0], [3.93, 4.171, 0.0], [1.965, 2.732, 0.0], [7.861, 0.049, 1.965], [5.896, 6.951, 1.965], [7.861, 5.61, 1.965], [5.896, 1.39, 1.965], [3.93, 0.049, 1.965], [1.965, 6.951, 1.965], [3.93, 5.61, 1.965], [1.965, 1.39, 1.965], [7.861, 9.732, 3.931], [5.896, 8.293, 3.931], [7.861, 4.171, 3.931], [5.896, 2.732, 3.931], [3.93, 9.732, 3.931], [1.965, 8.293, 3.931], [3.93, 4.171, 3.931], [1.965, 2.732, 3.931], [7.86, 0.045, 5.897], [5.898, 6.946, 5.89], [7.856, 5.594, 5.908], [5.89, 1.376, 5.888], [3.923, 0.041, 5.902], [1.955, 6.945, 5.894], [3.926, 5.613, 5.891], [1.962, 1.387, 5.898], [3.926, 4.162, 7.845], [3.929, 9.723, 7.873], [7.841, 4.142, 7.882], [0.004, 9.752, 7.878], [5.906, 8.308, 7.838], [1.957, 8.3, 7.851], [5.874, 2.709, 7.849], [1.965, 2.729, 7.864], [3.928, 5.635, 9.775], [0.001, 11.233, 9.832], [-0.014, 5.617, 9.827], [3.896, 11.103, 9.887], [1.948, 6.921, 9.783], [5.885, 6.962, 9.79], [5.852, 1.364, 9.819], [1.993, 1.39, 9.843], [7.824, 9.762, 11.748], [4.054, 4.26, 11.771], [5.979, 2.737, 11.732], [5.854, 8.316, 11.732], [0.046, 4.174, 11.798], [2.073, 2.808, 11.74], [3.788, 9.638, 11.858], [1.826, 8.13, 11.808], [3.535, 5.692, 13.987], [3.272, 11.102, 14.066], [1.146, 7.018, 14.068], [5.818, 1.862, 14.229], [2.866, 2.636, 14.238], [0.612, 9.724, 14.35], [6.113, 7.426, 14.262], [0.663, 4.274, 14.401], [5.831, 10.266, 14.723], [7.119, 3.022, 16.495], [4.582, 6.487, 16.507], [4.416, 3.706, 16.45], [2.014, 10.387, 16.641], [7.28, 5.841, 16.639], [1.956, 7.537, 16.701], [1.895, 2.05, 16.769], [7.216, 0.254, 16.818], [4.536, 9.262, 16.839], [5.876, 7.516, 19.04], [0.548, 3.862, 19.0], [3.237, 11.29, 19.071], [0.69, 9.446, 19.053], [3.338, 5.724, 18.97], [5.864, 2.11, 18.995], [0.667, 6.643, 19.082], [3.232, 2.967, 19.069], [5.885, 10.363, 19.047], [1.941, 7.523, 21.436], [4.473, 3.869, 21.465], [7.162, 11.294, 21.403], [4.616, 9.455, 21.424], [7.266, 5.728, 21.504], [1.928, 2.115, 21.469], [4.594, 6.65, 21.395], [7.156, 2.971, 21.398], [1.951, 10.369, 21.429]]}, "structure_relaxed_in_r2scan": {"lattice_angstrom": [[7.861, 0.0, 0.0], [0.0, 11.122, 0.0], [-3.936, 5.559, 40.479]], "species": ["In", "In", "In", "In", "In", "Au", "In", "Au", "Au", "Au", "In", "In", "In", "Au", "In", "Au", "In", "In", "Ga", "As", "Ga", "As", "Ga", "Ga", "As", "As", "P", "P", "P", "P", "Ga", "Ga", "Ga", "Ga", "Ga", "Ga", "Ga", "Ga", "As", "As", "As", "As", "Ga", "P", "Ga", "P", "Ga", "P", "Ga", "P", "As", "Ga", "As", "Ga", "As", "Ga", "As", "Ga", "Ga", "P", "Ga", "P", "Ga", "P", "Ga", "P", "As", "Ga", "As", "Ga", "As", "Ga", "As", "Ga", "Ga", "P", "Ga", "P", "Ga", "P", "Ga", "P", "As", "Ga", "As", "Ga", "As", "Ga", "As", "Ga", "Ga", "P", "Ga", "P", "Ga", "P", "Ga", "P", "As", "As", "As", "As", "Ga", "Ga", "Ga", "Ga", "Ga", "Ga", "Ga", "Ga", "P", "P", "P", "P", "As", "As", "Ga", "Ga", "As", "Ga", "As", "Ga", "In", "In", "Au", "In", "Au", "In", "In", "In", "Au", "Au", "Au", "In", "Au", "In", "In", "In", "In", "In", "In", "In", "In", "In", "In", "In", "Au", "Au", "Au", "In", "In", "In", "In", "In", "In", "Au", "Au", "Au"], "cartesian_positions_angstrom": [[4.536, 3.752, -16.813], [7.202, 5.826, -16.814], [1.892, 7.606, -16.774], [1.956, 1.999, -16.714], [7.29, 0.305, -16.625], [1.987, 4.83, -16.648], [4.425, 9.297, -16.479], [4.578, 0.978, -16.508], [7.131, 8.607, -16.546], [5.833, 4.747, -14.67], [0.645, 9.794, -14.389], [6.116, 1.88, -14.258], [0.61, 4.168, -14.327], [2.935, 8.253, -14.265], [5.808, 7.494, -14.271], [1.119, 1.429, -14.084], [3.261, 5.568, -14.084], [3.523, 11.237, -13.993], [1.845, 2.553, -11.826], [3.789, 4.093, -11.86], [2.116, 8.376, -11.755], [0.073, 9.719, -11.766], [5.851, 2.767, -11.731], [5.993, 8.303, -11.74], [4.076, 9.846, -11.747], [7.847, 4.174, -11.716], [2.015, 6.961, -9.851], [5.866, 6.926, -9.824], [5.901, 1.412, -9.785], [1.964, 1.366, -9.779], [3.913, 5.548, -9.878], [0.002, 11.188, -9.815], [0.02, 5.68, -9.826], [3.946, 11.212, -9.749], [1.977, 8.299, -7.87], [5.886, 8.269, -7.857], [1.968, 2.749, -7.851], [5.92, 2.759, -7.837], [7.85, 9.709, -7.877], [0.019, 4.203, -7.872], [3.94, 4.167, -7.869], [3.94, 9.724, -7.836], [7.863, 0.036, -5.906], [5.898, 6.942, -5.886], [7.869, 5.613, -5.892], [5.906, 1.391, -5.891], [3.934, 0.057, -5.888], [1.97, 6.954, -5.9], [3.931, 5.609, -5.901], [1.963, 1.388, -5.896], [7.861, 9.732, -3.931], [5.896, 8.293, -3.931], [7.861, 4.171, -3.931], [5.896, 2.732, -3.931], [3.93, 9.732, -3.931], [1.965, 8.293, -3.931], [3.93, 4.171, -3.931], [1.965, 2.732, -3.931], [7.861, 0.049, -1.965], [5.896, 6.951, -1.965], [7.861, 5.61, -1.965], [5.896, 1.39, -1.965], [3.93, 0.049, -1.965], [1.965, 6.951, -1.965], [3.93, 5.61, -1.965], [1.965, 1.39, -1.965], [7.861, 9.732, 0.0], [5.896, 8.293, 0.0], [7.861, 4.171, 0.0], [5.896, 2.732, 0.0], [3.93, 9.732, 0.0], [1.965, 8.293, 0.0], [3.93, 4.171, 0.0], [1.965, 2.732, 0.0], [7.861, 0.049, 1.965], [5.896, 6.951, 1.965], [7.861, 5.61, 1.965], [5.896, 1.39, 1.965], [3.93, 0.049, 1.965], [1.965, 6.951, 1.965], [3.93, 5.61, 1.965], [1.965, 1.39, 1.965], [7.861, 9.732, 3.931], [5.896, 8.293, 3.931], [7.861, 4.171, 3.931], [5.896, 2.732, 3.931], [3.93, 9.732, 3.931], [1.965, 8.293, 3.931], [3.93, 4.171, 3.931], [1.965, 2.732, 3.931], [7.864, 0.05, 5.894], [5.902, 6.951, 5.892], [7.859, 5.594, 5.908], [5.894, 1.38, 5.887], [3.927, 0.045, 5.902], [1.958, 6.948, 5.897], [3.93, 5.616, 5.889], [1.965, 1.391, 5.9], [3.933, 4.161, 7.838], [3.933, 9.726, 7.87], [7.843, 4.144, 7.879], [0.012, 9.761, 7.874], [5.913, 8.316, 7.839], [1.962, 8.306, 7.854], [5.878, 2.704, 7.86], [1.97, 2.734, 7.873], [3.936, 5.645, 9.754], [0.011, 11.235, 9.831], [-0.007, 5.621, 9.819], [3.904, 11.104, 9.881], [1.954, 6.922, 9.783], [5.892, 6.969, 9.788], [5.858, 1.361, 9.827], [2.006, 1.395, 9.853], [7.835, 9.731, 11.722], [4.068, 4.279, 11.751], [5.985, 2.736, 11.744], [5.84, 8.322, 11.735], [0.064, 4.152, 11.77], [2.107, 2.81, 11.758], [3.778, 9.648, 11.862], [1.832, 8.108, 11.83], [3.514, 5.667, 13.998], [3.255, 11.119, 14.089], [1.111, 6.983, 14.089], [5.801, 1.922, 14.273], [2.927, 2.68, 14.266], [0.604, 9.722, 14.333], [6.106, 7.434, 14.262], [0.64, 4.225, 14.393], [5.826, 10.298, 14.676], [7.122, 3.04, 16.546], [4.569, 6.532, 16.512], [4.416, 3.729, 16.48], [1.979, 10.385, 16.655], [7.281, 5.859, 16.629], [1.948, 7.554, 16.719], [1.884, 2.038, 16.776], [7.194, 0.26, 16.816], [4.527, 9.306, 16.82], [5.891, 7.527, 19.045], [0.562, 3.867, 18.99], [3.228, 11.297, 19.079], [0.667, 9.434, 19.056], [3.338, 5.727, 18.958], [5.862, 2.097, 19.013], [0.664, 6.637, 19.098], [3.238, 2.973, 19.081], [5.865, 10.353, 19.051], [1.96, 7.53, 21.437], [4.492, 3.869, 21.488], [7.157, 11.299, 21.403], [4.596, 9.436, 21.428], [7.268, 5.728, 21.525], [1.932, 2.1, 21.465], [4.593, 6.64, 21.385], [7.168, 2.975, 21.396], [1.934, 10.358, 21.43]]}}], "notes_on_the_results": {"notes": ["in cell 2 the two interfaces together are rich in the semiconductor's anions, as the search could choose among a face's endings and add atoms; a real contact with fewer to draw on could have another barrier", "the search could add or remove atoms at the chemical potentials given, as if from a reservoir, and the interface energy includes what that gained; had the two crystals been their only source, with pure elements left over or the alloy's proportions shifted, the same cells would give 0.96 J/m², or less if those elements reacted in turn"]}, "run_times": ["structure search with the learned potential PET-MAD, 3 runs (115 to 160 atoms): 448 to 721 s each on 16 vCPUs (AMD EPYC, Intel Xeon).", "r²SCAN relaxation in our DFT code, 3 runs (115 to 160 atoms): 134 to 649 s each on 16 vCPUs (Intel Xeon).", "r²SCAN single point in our DFT code (115 atoms): 705 s on 16 vCPUs (AMD EPYC).", "r²SCAN single point in our DFT code, 2 runs (158 to 160 atoms): 165 to 195 s each on 16 vCPUs (AMD EPYC)."]}